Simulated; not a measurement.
{"formula": "BaPdSb2", "space_group": "Cmcm", "property": "Bader charges", "method": {"name": "r²SCAN+rVV10, with Bader's analysis of the density", "program": "our DFT code", "known_error": "In our tests on over 100 crystals, our DFT code's and VASP's mean charges of an element differed by 0.01 e in the median, and by about 0.3 e at most, in perchlorates, where our DFT code's match a calculation with all the electrons."}, "notes": ["Sites are numbered by element in the order of the structure's list, and are given only where an element's atoms differ by 0.05 e or more.", "A Bader charge is not an oxidation state: in a salt it's usually smaller, and in an alloy it also counts how the atoms share the space.", "Our own script averages the atoms' charges, and gives any maximum of the density on a bond between two like atoms of a non-metal or metalloid to those atoms.", "Electrons between the atoms, as in an electride, count as an atom's unless the density has a maximum there.", "The values leave out spin–orbit coupling."], "structure": {"cell": {"a": 4.912, "b": 18.556, "c": 4.913}, "sites": [["Ba", "4c", 0, 0.1068, 0.25], ["Pd", "4c", 0, 0.3132, 0.25], ["Sb", "4c", 0, 0.4572, 0.25], ["Sb", "4c", 0, 0.7495, 0.25]], "relaxed_in": "r²SCAN+rVV10", "starting_structure": "a calculated one from the Materials Project"}, "values": {"mean_charges_e": {"Ba": 1.29, "Pd": -0.64, "Sb": -0.33}, "charges_of_unlike_sites_e": {"Sb1": -0.6, "Sb2": -0.05}, "mean_basin_volumes_Å3": {"Ba": 27.5, "Pd": 22.1, "Sb": 31.1}}, "ground_state": {"method": "r²SCAN+rVV10", "program": "our DFT code", "energy_above_hull_meV_per_atom": 0, "magnetic_order": "none"}, "run_times": {"this_property": ["Our DFT code, r²SCAN+rVV10 single point with Bader charges (8 atoms, 400 k-points): 10 s on 16 vCPUs (AMD EPYC)."]}}